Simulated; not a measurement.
{"series": "Selective deposition: each precursor, with no inhibitor, on two surfaces. The first is bare Mo(110), and the second is methylated amorphous SiO₂ (a model of SiOCH), with 2.8 Si–CH₃ and 1.4 OH per nm²", "what_changes": "the precursor", "about": "These values are gathered from the members' own records, and the series may have further members that aren't given here. A pair of members is compared in the methods that have both. The methods disagree on it if two put it in opposite orders, each by more than any stated margin, and it's otherwise too close to tell if one is within that margin. Signs are counted likewise. A percentage is null where the mean size is within the margin. Agreement between methods doesn't show that they're right.", "quantities": [{"quantity": "log₁₀ of the precursor's uptake on the first surface over that on the second, at 250 °C", "methods_and_checks": ["Plane-wave PAW DFT, on periodic slabs. Learned potentials quenched any glass and proposed the poses and paths, and r²SCAN+rVV10 refined the lowest, so it gives the structures, bond lengths and charges. The other functionals' energies are single points on those structures, with hybrids only where the slab has a gap. A lower pose or path may exist, and only a few sorts of first reaction were searched. Rates are by transition-state theory, with the precursor at 10 Pa, and some vibrations only estimated. They can't exceed the collisions, so methods that reach that limit agree whatever their barriers. The precursor's uptake is how often an empty site gains it for at least a second. Where the bound molecule stays that long, every collision is assumed to count, less any that a calculated saddle before that state turns back. Otherwise it's the collisions times the chance of its likeliest reaction that leaves its central atom there. It has a range where a product can fall back or carry that atom off, or where the whole molecule, if it ignored its neighbours, would fill most sites but leaves within a second, as the further step that uses that state up takes a second or no time. Where r²SCAN+rVV10 has a by-product leave within that second, its calculated exit is the further step, and gives no range. A method that gives a member such a range has no value for it, so the tallies leave it out, and can overstate the agreement. An H that splits off on a metal is assumed not to return. rev-vdW-DF2 and optB88-vdW are close kin, so their agreement shows little. A star marks what is bound to the surface, and ·H a molecule or ligand that has taken up a hydrogen. This method's transition states missed our check against measurements: r²SCAN+rVV10 put 18 of 19, mostly of small molecules on silicon and metals, lower against the gas than experiments do, and was off by 0.38 eV on average (76% of their mean size, or 3.7 decades in a rate at 250 °C), and rev-vdW-DF2 by 0.30 eV (59%). A second check judged r²SCAN+rVV10's mean errors by pass marks that we fixed beforehand. Its measurements are mostly of small molecules, and its desorptions mostly of weakly bound ones, near 200 K. The 55 free-energy barriers to desorption from metals were 22% off, mostly too high, which passes, but is no better than guessing one value for all (rev-vdW-DF2 was 30% off, mostly too low, and misses). Without Au and Ag r²SCAN+rVV10's error is 32%, which would miss. The 31 on bare oxides and graphite were 18% off, which passes (rev-vdW-DF2 was 29% off, and misses). The 20 prefactors of desorption were 1.5 decades off, mostly too high, which only just passes, but is no better than guessing one value for all. The 16 free-energy barriers to a first reaction on metals were 26% off, mostly too low, which misses (rev-vdW-DF2 was 26% off, mostly too low, and misses). The 14 free-energy barriers to a layer's decomposition on metals were 51% off, mostly too high, which misses, and is no better than guessing one value for all (rev-vdW-DF2 was 50% off, and misses). The worst was four times too high, in a perfect layer that left its fragments no free site, and 3 more layers gave no value. The 10 chances that a precursor reacts at a collision were 4.2 decades off, too high in 8, which misses, and is no better than guessing one value for all (rev-vdW-DF2 was 4.0 decades off, too high in 8, and misses). About half of those references are our estimates from the dose that saturates a face, whereas the calculation is for its best site. The 12 chances that H₂ or CH₄ reacts at a collision with a metal were 1.6 decades off, too high in 12, which passes (rev-vdW-DF2 was 1.0 decades off, too high in 10, and passes). The 43 full layers' densities were 27% off, which misses. On metals the outcome was right for 42 of 43 molecules that react on heating, and 18 of 27 that leave whole, which misses. Another 5 of its slowest cases hadn't ended. No rate was checked for a precursor of Mo, Ru or Hf, on a native oxide, or for any precursor on a layer. Such calculations failed our test of whether they predict a measured selectivity. A kinetic rule, which we fixed beforehand, turned their energies into a call of growth on one surface, on the other, or with no selectivity. It was right for 22 of 50 published cases (44%), where always saying “no selectivity” is right for 25. Of the 25 selective cases it got 6 and had 3 backwards, and it called 9 of the other 25 selective. Where all the functionals agreed it was right for 19 of 38. On 24 further cases it got 11, as does that same guess. This tests the slabs, the energies and that rule together, and says nothing of any one energy's accuracy. The simpler comparisons of rates that are given here weren't tested themselves, and neither they nor the methods' agreement should be read as a forecast of whether or where a film grows. Each surface is one small, ideal patch, which is taken to stay as it is. A rate is that of the most reactive site that was found, however scarce, so a face with few such sites can seem as reactive as one with many. Steps, grain boundaries, dirt, later reactions, the precursor's decomposition in the gas and the growth of nuclei are left out, so a ratio of first steps' rates isn't a film's selectivity."], "members": [{"member": "Mo(CO)₆ [hexacarbonylmolybdenum]", "note": "By r²SCAN+rVV10, on Mo(110) the precursor binds by 5.4 eV and stays, and is assumed to be taken up at every collision, which is an upper limit, as any barrier on its way in is left out. On Mo(110) its bound state already has a bond far longer than in the gas, and so is partly reacted. On SiOCH the precursor is taken up by reacting (Mo(CO)₆ → Mo(CO)₅* + CO), at about 10^-8 s⁻¹. Its calculated uptake is at least tenfold faster on Mo(110) by all 3 methods. Its binding on Mo(110) has these doubts. The bound molecule has a bond far longer than in the gas (Mo–C, by 22%), so it's only loosely called whole.", "r²SCAN+rVV10": 11.7, "rev-vdW-DF2": 12.5, "optB88-vdW": 9.6}, {"member": "Mo(MeCp)(CO)₂(NO) [dicarbonyl(methylcyclopentadienyl)(nitrosyl)molybdenum]", "note": "By r²SCAN+rVV10, on Mo(110) the precursor binds by 6.8 eV and stays, and is assumed to be taken up at every collision, which is an upper limit, as any barrier on its way in is left out. On Mo(110) its bound state already has a bond far longer than in the gas, and so is partly reacted. On SiOCH the precursor is taken up by reacting (O–H* + Mo(MeCp)(CO)₂(NO) → O–Mo(CO)₂(NO)* + MeCpH), at about 10^-7 s⁻¹. Its calculated uptake is at least tenfold faster on Mo(110) by all 3 methods. Its binding on Mo(110) has these doubts. The bound molecule has a bond far longer than in the gas (N–O, by 24%), so it's only loosely called whole. Its binding on SiOCH has these doubts. D3's coefficients for Mo switch near these structures, by a step of about 0.08 eV for each such atom, so HSE06-D3(BJ)'s values are less sure.", "r²SCAN+rVV10": 11.2, "rev-vdW-DF2": 11.8, "optB88-vdW": 9.1}, {"member": "Mo(NMe₂)₄ [tetrakis(dimethylamido)molybdenum]", "note": "By r²SCAN+rVV10, on Mo(110) the precursor binds by 4.3 eV and stays, and is assumed to be taken up at every collision, which is an upper limit, as any barrier on its way in is left out. On Mo(110) its bound state already has a bond far longer than in the gas, and so is partly reacted. On SiOCH the precursor is taken up by reacting (O–H* + Mo(NMe₂)₄ → O–Mo(NMe₂)₃* + HNMe₂), at about 10^4 s⁻¹. Its calculated uptake is within tenfold on the two by all 3 methods. It's over 1 s⁻¹ on both by all 3 methods. Its binding on Mo(110) has these doubts. The bound molecule has a bond far longer than in the gas (Mo–N, by 21%), so it's only loosely called whole. Its reaction on SiOCH has these doubts. The total spin changes on its way, and that crossing wasn't calculated.", "r²SCAN+rVV10": 0.0, "rev-vdW-DF2": 0.2, "optB88-vdW": 0.0}, {"member": "Mo(NtBu)₂(NMe₂)₂ [bis(tert-butylimido)bis(dimethylamido)molybdenum]", "note": "By r²SCAN+rVV10, on Mo(110) the precursor binds by 5.3 eV and stays, and is assumed to be taken up at every collision, which is an upper limit, as any barrier on its way in is left out. On SiOCH the precursor is taken up by reacting (O–H* + Mo(NtBu)₂(NMe₂)₂ → O–Mo(NtBu)₂(NMe₂)* + HNMe₂), at about 10^4 s⁻¹. Its calculated uptake is within tenfold on the two by all 3 methods. It's over 1 s⁻¹ on both by all 3 methods.", "r²SCAN+rVV10": 0.2, "rev-vdW-DF2": 0.7, "optB88-vdW": 0.0}, {"member": "Mo(cht)(CO)₃ [tricarbonyl(cycloheptatriene)molybdenum]", "note": "By r²SCAN+rVV10, on Mo(110) the precursor binds by 5.9 eV and stays, and is assumed to be taken up at every collision, which is an upper limit, as any barrier on its way in is left out. On Mo(110) its bound state already has a bond far longer than in the gas, and so is partly reacted. On SiOCH the precursor is taken up by reacting (O–H* + Mo(cht)(CO)₃ → O–Mo(CO)₃(cht·H)*), at about 10^-10 s⁻¹, or at about 10^-3 s⁻¹ if that product, which can fall back, is used up at once. On SiOCH that reaction may have an easier way than the one that is given, so the rate may be too low. Its calculated uptake is at least tenfold faster on Mo(110) by all 3 methods. Its binding on Mo(110) has these doubts. The bound molecule has a bond far longer than in the gas (Mo–C, by 48%), so it's only loosely called whole. Its binding, and the barriers that count from it, are those of a molecule that has already opened or partly come apart. Its binding on SiOCH has these doubts. The loss of its triene wasn't among the sorts that were searched, and might be faster than any that is given. Its reaction on SiOCH has these doubts. Another proposed path, which might be lower, came to nothing in DFT. A path with a saddle 0.11 eV lower was passed over, for its poorer product or its other stages."}, {"member": "MoCl₅ [molybdenum pentachloride]", "note": "By r²SCAN+rVV10, on Mo(110) the precursor binds by 6.8 eV and stays, and is assumed to be taken up at every collision, which is an upper limit, as any barrier on its way in is left out. On SiOCH the precursor is taken up by reacting (O–H* + MoCl₅ → O–MoCl₄* + HCl), at about 10^1 s⁻¹. Its calculated uptake is at least tenfold faster on Mo(110) by all 3 methods. It's over 1 s⁻¹ on both by r²SCAN+rVV10 and optB88-vdW. Its binding on Mo(110) has these doubts. The search for poses also met a reacted state (MoCl₅ → MoCl₃* + Cl* + Cl*) at about -7.7 eV in r²SCAN+rVV10, below the bound molecule and every product on the surface that is given. No path to it is given, so the molecule may be held more firmly than these values and rates suggest.", "r²SCAN+rVV10": 3.3, "rev-vdW-DF2": 4.2, "optB88-vdW": 2.3}, {"member": "MoCp₂H₂ [bis(cyclopentadienyl)dihydridomolybdenum]", "note": "By r²SCAN+rVV10, on Mo(110) the precursor binds by 3.6 eV and stays, and is assumed to be taken up at every collision, which is an upper limit, as any barrier on its way in is left out. On Mo(110) its bound state already has a bond far longer than in the gas, and so is partly reacted. On SiOCH the precursor is taken up by reacting (O–H* + MoCp₂H₂ → O–MoH₂(C₅H₅)* + CpH), at under 10^-10 s⁻¹. Its calculated uptake is at least tenfold faster on Mo(110) by all 3 methods. Its binding on Mo(110) has these doubts. The bound molecule has a bond far longer than in the gas (Mo–C, by 85%), so it's only loosely called whole. Its binding, and the barriers that count from it, are those of a molecule that has already opened or partly come apart.", "r²SCAN+rVV10": 15.4, "rev-vdW-DF2": 15.1, "optB88-vdW": 12.1}, {"member": "MoF₆ [molybdenum hexafluoride]", "note": "By r²SCAN+rVV10, on Mo(110) the precursor binds by 3.4 eV and stays, and is assumed to be taken up at every collision, which is an upper limit, as any barrier on its way in is left out. On SiOCH the precursor is taken up by reacting (O–H* + MoF₆ → O–MoF₅* + HF), at about 10^-3 s⁻¹. Its calculated uptake is at least tenfold faster on Mo(110) by all 3 methods.", "r²SCAN+rVV10": 7.3, "rev-vdW-DF2": 9.6, "optB88-vdW": 8.1}, {"member": "MoOCl₄ [tetrachlorooxomolybdenum]", "note": "By r²SCAN+rVV10, on Mo(110) the precursor is taken up by reacting (MoOCl₄ → MoOCl₃* + Cl*), at about 10^4 s⁻¹. On Mo(110) DFT didn't search for a barrier on the way to that path's start, so the rate may be too high. On SiOCH the precursor is taken up by reacting (O–H* + MoOCl₄ → O–MoOCl₃* + HCl), at about 10^1 s⁻¹. Its calculated uptake is at least tenfold faster on Mo(110) by all 3 methods. It's over 1 s⁻¹ on both by r²SCAN+rVV10 and optB88-vdW. Its binding on Mo(110) has these doubts. No bound state of the whole molecule was found. The search for poses also met a reacted state (MoOCl₄ → MoOCl* + Cl* + Cl* + Cl*) at about -8.4 eV in r²SCAN+rVV10, below the bound molecule and every product on the surface that is given. No path to it is given, so the molecule may be held more firmly than these values and rates suggest. Its reaction on Mo(110) has these doubts. ", "r²SCAN+rVV10": 3.5, "rev-vdW-DF2": 4.6, "optB88-vdW": 2.8}, {"member": "MoOF₄ [tetrafluorooxomolybdenum]", "note": "By r²SCAN+rVV10, on Mo(110) the precursor is taken up by reacting (MoOF₄ → MoOF₃* + F*), at about 10^4 s⁻¹. On Mo(110) DFT didn't search for a barrier on the way to that path's start, so the rate may be too high. On SiOCH the precursor is taken up by reacting (O–H* + MoOF₄ → O–MoOF₃* + HF), at about 10^0 s⁻¹. Its calculated uptake is at least tenfold faster on Mo(110) by all 3 methods. It's over 1 s⁻¹ on both by r²SCAN+rVV10 and optB88-vdW. Its binding on Mo(110) has these doubts. No bound state of the whole molecule was found, as the poses that DFT relaxed reacted. Its reaction on Mo(110) has these doubts. Its reaction energy is that of a lower form of the product, to which no way was calculated.", "r²SCAN+rVV10": 4.1, "rev-vdW-DF2": 5.4, "optB88-vdW": 4.1}, {"member": "MoO₂Br₂ [dibromodioxomolybdenum]", "note": "By r²SCAN+rVV10, on Mo(110) the precursor binds by 5.7 eV and stays, and is assumed to be taken up at every collision, which is an upper limit, as any barrier on its way in is left out. On Mo(110) its bound state already has a bond far longer than in the gas, and so is partly reacted. On SiOCH the precursor is taken up by reacting (O–H* + MoO₂Br₂ → O–MoO₂Br* + HBr), at about 10^-2 s⁻¹. Its calculated uptake is at least tenfold faster on Mo(110) by all 3 methods. Its binding on Mo(110) has these doubts. The bound molecule has a bond far longer than in the gas (Mo–O, by 23%), so it's only loosely called whole.", "r²SCAN+rVV10": 6.5, "rev-vdW-DF2": 7.4, "optB88-vdW": 5.6}, {"member": "Ru(dmbd)(CO)₃ [tricarbonyl(2,3-dimethylbutadiene)ruthenium]", "note": "By r²SCAN+rVV10, on Mo(110) the precursor binds by 5.6 eV and stays, and is assumed to be taken up at every collision, which is an upper limit, as any barrier on its way in is left out. On SiOCH the precursor is taken up by reacting (O–H* + Ru(dmbd)(CO)₃ → O–Ru(CO)₃(dmbd·H)*), at about 10^-9 s⁻¹, or at about 10^-8 s⁻¹ if that product, which can fall back, is used up at once. On SiOCH that reaction may have an easier way than the one that is given, so the rate may be too low. Its calculated uptake is at least tenfold faster on Mo(110) by all 3 methods. Its reaction on SiOCH has these doubts. A path with a saddle 0.34 eV lower was passed over, for its poorer product or its other stages."}]}, {"quantity": "the precursor's binding energy on the first clean surface less that on the second, in eV, which is negative where the first binds it more strongly"}]}